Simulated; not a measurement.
{"what": "The passage of one Co atom through monolayer h-BN with a 21.8° tilt boundary of pentagons and heptagons, with N–N bonds.", "series": ["Metals through monolayer h-BN with a 21.8° tilt boundary of pentagons and heptagons, with N–N bonds (the metal changes)", "Co through openings in monolayer h-BN (the opening changes)"], "method": "Plane-wave PAW DFT in our DFT code, with a smooth cutoff about 510 eV, Gaussian smearing of 0.01 eV, a dipole correction and a search for lower electronic states at each minimum and top. Structures, and every value that names no other method, are from r²SCAN+rVV10 on Γ alone, at its own lattice constant. The values of HSE06+rVV10, rev-vdW-DF2, RPBE are single points at those structures, and not their own minima or saddles. HSE06's rVV10 has our DFT code's own fitted damping. RPBE has no dispersion. The periodic cell is neutral, with one guest, and the sheet free-standing, with no substrate, metal film or field. Energies are static, with no zero-point or thermal terms, and with collinear spin and no spin–orbit coupling.", "search": "The learned potential PET-MAD-S 1.6 proposed the structures: it dropped the atom on up to ten spots of each face (or of one, where they're alike) and put it at 16 random places in the sheet, all within 2.3 Å of the defect's middle, and relaxed 13 ways through, of which 3 had their minima relaxed in DFT. The minima and tops given here were then relaxed in r²SCAN+rVV10, with every atom free and the cell fixed, the tops by a climbing elastic band. The atom was also dropped into the widest channel in r²SCAN+rVV10 itself. The path is the lowest over all those hops, which may be joined through copies by symmetry. Hops that looked far lower than the highest weren't climbed. No path was tried on which the atom stays behind in place of one of the sheet's, so a lower route may exist.", "lab_check": "The barriers are unchecked, as we found no measured one for a metal's passage through a known opening. Against related measurements, mostly on supported sheets or bulk crystals, r²SCAN+rVV10 missed two of our marks. Taking a top under the free atom's energy plus 0.3 eV as passable, it gave 4 of 5 reported outcomes (3 of them inferred with DFT's help), but not the only one that was blocked, Au at bilayer silica. For K on graphene it gave a binding 46% (0.46 eV) stronger, and a height just over 7% lower, than those on graphite, against marks of 25% and 7%. It met our marks on 6 bond lengths in graphene's holes (1.2% off on average; 4 are EXAFS fits of N-doped carbon powders) and on adatoms' sites and magnetism (5 of 6 right, but not Co's site).", "known_errors": "The search can miss a lower path or minimum. A second one, with other random starts and twice the effort, moved 5 of 58 random cases' barriers by over 0.1 eV: one down by 0.4 eV (53%), and four up by 8 to 14%. Another learned potential led DFT to a barrier over 0.1 eV lower in 2 of 27 (by 4 to 5%), and to such a deeper minimum in 1 of 28 (by 7% of its binding). Cells about twice as large moved 10 barriers by 0.05 eV on average (1.5% of their mean, but 45% of the smallest), and their binding energies by up to 7%, though the cases that depend most on the k-mesh weren't among them. In 4 cases VASP, on the same structures, differed by up to 0.02 eV in the barrier (at most 8%) and up to 0.13 eV in the binding energy (29% of that one).", "definitions": "A minimum counts if the guest has pulled none of the sheet's atoms from its place and lies within 3.1 Å of the defect's axis, or else only where no other was found. A landing is the lowest such one that an atom dropped from that side relaxed into, which can lie within the sheet, or at which the proposed paths stopped at over 0.5 Å from the middle on that side, if the way from there has the same top. A barrier is the path's top over that landing, so it leaves out the energy to get away again afterwards. The binding energy is the free atom's and the empty sheet's, less that of the deepest minimum that counts, which needn't lie on the path. A height is over the sheet's middle plane, as that lies about the atom. The solid metal is hcp Co.", "empty_sheet": {"cell": "B48N48", "unstrained_lattice_constant_A": 2.499, "faces_are_alike": false, "widest_straight_channel_radius_to_the_nuclei_A": 1.58, "buckling_A": 2.12, "cell_moment_muB": {"r²SCAN+rVV10": 0.0, "HSE06+rVV10": 0.0, "rev-vdW-DF2": 0.0, "RPBE": 0.0}, "highest_filled_and_lowest_empty_level_from_the_upper_vacuum_eV": {"r²SCAN+rVV10": [-5.38, -2.06], "HSE06+rVV10": [-5.95, -1.81]}, "about": "The cell holds two opposed boundaries, 9.7 Å apart, and its sides were relaxed before the guest came. The second has the other element's like bonds, and the levels can be its."}, "free_atom_moment_muB": {"r²SCAN+rVV10": 3.0, "HSE06+rVV10": 3.0, "rev-vdW-DF2": 3.0, "RPBE": 3.0}, "outcome": "The highest hop stays outside the sheet, on one face, so the crossing itself is easier than the barrier.", "energies": {"barrier_from_above_eV": {"r²SCAN+rVV10": 1.28, "HSE06+rVV10": 1.43, "rev-vdW-DF2": 1.01, "RPBE": 1.06}, "barrier_from_below_eV": {"r²SCAN+rVV10": 2.11, "HSE06+rVV10": 1.98, "rev-vdW-DF2": 2.25, "RPBE": 2.5}, "binding_energy_eV": {"r²SCAN+rVV10": 1.64, "HSE06+rVV10": 0.84, "rev-vdW-DF2": 1.87, "RPBE": 1.5}, "top_over_the_free_atom_eV": {"r²SCAN+rVV10": 0.48, "HSE06+rVV10": 1.14, "rev-vdW-DF2": 0.38, "RPBE": 1.0}, "deepest_minimum_over_the_solid_metal_eV": {"r²SCAN+rVV10": 3.26}, "top_over_the_solid_metal_eV": {"r²SCAN+rVV10": 5.37}, "deepest_minimum_over_an_adatom_on_the_perfect_sheet_eV": {"r²SCAN+rVV10": -0.88, "HSE06+rVV10": -0.58, "rev-vdW-DF2": -1.31, "RPBE": -1.5}, "top_over_an_adatom_on_the_perfect_sheet_eV": {"r²SCAN+rVV10": 1.23, "HSE06+rVV10": 1.4, "rev-vdW-DF2": 0.94, "RPBE": 1.0}}, "agreement": {"barrier_from_above": "The 4 functionals span 0.42 eV (33% of r²SCAN+rVV10's value), and agree on the sign.", "binding_energy": "The 4 functionals span 1.03 eV (63% of r²SCAN+rVV10's value), and agree on the sign.", "top_over_the_free_atom": "The 4 functionals span 0.76 eV (158% of r²SCAN+rVV10's value), and agree on the sign."}, "rates": {"about": "log₁₀ of the passages a second of an atom at the upper landing, by Arrhenius's law with an assumed, and not calculated, attempt frequency of 10¹³ per second. It leaves out getting away on the far side, and the atom's leaving by easier ways.", "at_100_C": {"r²SCAN+rVV10": -4.3, "HSE06+rVV10": -6.3, "rev-vdW-DF2": -0.6, "RPBE": -1.3, "spread_in_decades": 5.7}, "at_400_C": {"r²SCAN+rVV10": 3.4, "HSE06+rVV10": 2.3, "rev-vdW-DF2": 5.4, "RPBE": 5.1, "spread_in_decades": 3.1}}, "landing_from_above": {"height_A": 1.82, "nearest_neighbours_A": {"B": [2.27, 2.33, 2.41], "N": [2.28, 2.32]}, "guest_hirshfeld_moment_muB": 2.77, "guest_bader_charge_e": 0.12, "largest_move_of_a_sheet_atom_A": 0.07, "cell_moment_muB": {"r²SCAN+rVV10": 3.0, "HSE06+rVV10": 3.0, "rev-vdW-DF2": 3.0, "RPBE": 3.0}, "highest_filled_and_lowest_empty_level_from_the_upper_vacuum_eV": {"r²SCAN+rVV10": [-3.94, -2.29], "HSE06+rVV10": [-3.91, -2.05]}}, "landing_from_below": {"height_A": -1.79, "nearest_neighbours_A": {"N": [1.75, 1.75]}, "guest_hirshfeld_moment_muB": 1.09, "guest_bader_charge_e": 0.83, "sheet_bonds_opened": ["N–N from 1.43 to 2.52 Å"], "largest_move_of_a_sheet_atom_A": 1.13, "cell_moment_muB": {"r²SCAN+rVV10": 1.0, "HSE06+rVV10": 1.0, "rev-vdW-DF2": 1.0, "RPBE": 1.0}, "highest_filled_and_lowest_empty_level_from_the_upper_vacuum_eV": {"r²SCAN+rVV10": [-4.66, -3.18], "HSE06+rVV10": [-5.87, -2.71]}}, "top_of_the_path": {"height_A": 1.83, "nearest_neighbours_A": {"N": [1.89]}, "guest_hirshfeld_moment_muB": 3.21, "guest_bader_charge_e": 0.42, "sheet_bonds_opened": ["N–N from 1.43 to 1.93 Å"], "largest_move_of_a_sheet_atom_A": 1.11, "cell_moment_muB": {"r²SCAN+rVV10": 3.0, "HSE06+rVV10": 1.0, "rev-vdW-DF2": 1.0, "RPBE": 1.0}, "highest_filled_and_lowest_empty_level_from_the_upper_vacuum_eV": {"r²SCAN+rVV10": [-4.11, -3.43], "HSE06+rVV10": [-4.22, -2.77]}, "energy_of_bending_the_sheet_alone_eV": 2.1}, "path": {"about": "From above to below, in r²SCAN+rVV10. Energies count from the landing from above, and the images' include the smearing's entropy.", "steps": [{"minimum_eV": 0.0, "height_A": 1.82, "nearest_neighbours_A": {"B": [2.27, 2.33, 2.41], "N": [2.28, 2.32]}}, {"hop": "climbed", "top_eV": 1.28, "images_height_A": [1.82, 2.08, 1.99, 2.0, 2.03, 2.04, 1.83, 1.2, 1.22], "images_eV": [0.0, 0.15, 0.12, 0.13, 0.18, 0.29, 1.28, 0.09, 0.05], "images_cell_moment_muB": [3.0, 3.0, 3.0, 3.0, 3.0, 3.0, 3.0, 1.0, 3.0]}, {"minimum_eV": 0.05, "height_A": 1.22, "nearest_neighbours_A": {"N": [1.81, 1.96, 2.15], "B": [2.08]}}, {"hop": "climbed", "top_eV": 0.58, "images_height_A": [1.22, 1.18, 0.7, 0.38, -0.22, -1.42, -1.79], "images_eV": [0.05, 0.1, 0.58, 0.53, 0.39, -0.52, -0.84], "images_cell_moment_muB": [3.0, 3.0, 1.0, 1.0, 1.0, 1.0, 1.0]}, {"minimum_eV": -0.84, "height_A": -1.79, "nearest_neighbours_A": {"N": [1.75, 1.75]}}], "crosses_this_far_from_the_axis_A": 0.2, "higher_paths_tops_eV": [1.46]}, "structures": {"about": "Cartesian positions in Å, from r²SCAN+rVV10, of the guest and of 24 of the sheet's atoms about its way.", "cell": [[13.253, 0.0, 0.0], [0.0, 19.338, 0.0], [0.0, 0.0, 14.0]], "empty": ["N -3.33 2.40 -0.68", "B -2.83 1.11 -0.91", "N -1.46 0.71 -0.86", "N 0.97 1.36 -0.62", "B -0.44 1.68 -0.63", "N -0.94 3.06 -0.43", "B -2.35 3.40 -0.40", "B 1.88 2.52 -0.53", "B 3.79 -1.11 -0.91", "B -2.35 -3.40 -0.40", "N -0.94 -3.06 -0.43", "N 2.93 0.00 -1.04", "B 3.79 1.11 -0.91", "B -0.01 -4.13 -0.19", "N -1.46 -0.71 -0.86", "B -0.44 -1.68 -0.63", "N 0.97 -1.36 -0.62", "B 1.54 0.00 -0.78", "N 1.41 -3.86 -0.24", "B 1.88 -2.52 -0.53", "N 3.30 -2.40 -0.68", "N -3.33 -2.40 -0.68", "B -2.83 -1.11 -0.91", "N -3.70 0.00 -1.04"], "landing_from_above": ["Co -1.86 -1.75 1.16", "N -3.33 2.40 -0.72", "B -2.84 1.11 -0.97", "N -1.46 0.72 -0.92", "N 0.97 1.36 -0.63", "B -0.44 1.69 -0.65", "N -0.94 3.06 -0.45", "B -2.35 3.41 -0.42", "B 1.88 2.52 -0.53", "B 3.80 -1.11 -0.91", "B -2.36 -3.42 -0.39", "N -0.94 -3.06 -0.45", "N 2.93 0.00 -1.05", "B 3.80 1.11 -0.91", "B 0.00 -4.14 -0.18", "N -1.47 -0.70 -0.87", "B -0.43 -1.67 -0.60", "N 0.98 -1.36 -0.64", "B 1.54 0.00 -0.78", "N 1.41 -3.85 -0.24", "B 1.88 -2.52 -0.53", "N 3.30 -2.40 -0.68", "N -3.33 -2.39 -0.67", "B -2.85 -1.09 -0.94", "N -3.71 0.01 -1.11"], "landing_from_below": ["Co -0.91 0.00 -2.93", "N -3.31 2.36 -0.67", "B -2.81 1.20 -1.34", "N -1.45 1.25 -1.83", "N 0.92 1.40 -0.87", "B -0.47 1.88 -1.01", "N -0.94 3.11 -0.37", "B -2.36 3.39 -0.32", "B 1.86 2.53 -0.60", "B 3.78 -1.11 -0.97", "B -2.36 -3.39 -0.32", "N -0.95 -3.10 -0.38", "N 2.91 0.00 -1.12", "B 3.78 1.11 -0.96", "B 0.00 -4.14 -0.09", "N -1.47 -1.27 -1.85", "B -0.48 -1.88 -1.02", "N 0.91 -1.40 -0.90", "B 1.48 0.00 -1.00", "N 1.40 -3.85 -0.25", "B 1.85 -2.53 -0.64", "N 3.29 -2.40 -0.75", "N -3.32 -2.36 -0.66", "B -2.82 -1.21 -1.34", "N -3.63 0.00 -1.37"], "top_of_the_path": ["Co -0.83 -0.70 1.26", "N -3.33 2.35 0.01", "B -2.82 1.04 0.02", "N -1.42 0.79 0.25", "N 0.94 1.37 -0.49", "B -0.44 1.74 -0.17", "N -0.94 3.10 -0.13", "B -2.36 3.40 0.01", "B 1.86 2.54 -0.43", "B 3.79 -1.09 -0.91", "B -2.36 -3.47 -0.82", "N -0.93 -3.18 -0.88", "N 2.91 0.02 -0.96", "B 3.78 1.12 -0.81", "B 0.01 -4.23 -0.59", "N -1.44 -0.82 -0.83", "B -0.43 -1.80 -0.83", "N 0.96 -1.40 -0.74", "B 1.51 0.00 -0.74", "N 1.41 -3.91 -0.56", "B 1.89 -2.56 -0.72", "N 3.31 -2.40 -0.80", "N -3.33 -2.41 -0.94", "B -2.82 -1.11 -0.73", "N -3.65 -0.05 -0.29"]}, "run_times": ["relaxation with r²SCAN+rVV10 in our DFT code (2 atoms): 4 s on 8 vCPUs (AMD EPYC).", "starting structures, relaxed by the learned potential PET-MAD-S 1.6 (96 atoms): 104 s on 4 vCPUs (AMD EPYC).", "relaxation with r²SCAN+rVV10 in our DFT code (96 atoms): 42 s on 16 vCPUs (AMD EPYC).", "r²SCAN+rVV10 relaxations in our DFT code, with searches for lower electronic states, 16 runs (96 to 97 atoms): 32 to 1,590 s each on 16 vCPUs (AMD EPYC, Intel Xeon).", "a search for resting places and paths, by the learned potential PET-MAD-S 1.6 (97 atoms): 1,330 s on 8 vCPUs (AMD EPYC).", "r²SCAN+rVV10 climbing elastic band in our DFT code, with a search for lower electronic states at its top, 8 runs (97 atoms): 750 to 5,105 s each on 16 vCPUs (AMD EPYC).", "single points in our DFT code, with searches for lower electronic states, by r²SCAN+rVV10, rev-vdW-DF2, RPBE, 5 runs (1 to 97 atoms): 68 to 316 s each on 16 vCPUs (AMD EPYC).", "HSE06+rVV10 single point in our DFT code, started from r²SCAN+rVV10's, with searches for lower electronic states, 5 runs (1 to 97 atoms): 18 to 46 s each on one H200.", "single points in our DFT code, with searches for lower electronic states, by r²SCAN+rVV10 (96 atoms): 70 s on 16 vCPUs (Intel Xeon).", "r²SCAN+rVV10 relaxation of the solid metal in our DFT code (2 atoms): 12 s on 8 vCPUs (AMD EPYC)."]}